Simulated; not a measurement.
{"formula": "La2ZrAg", "space_group": "P4/mmm", "property": "plasma frequency and Fermi velocity", "method": {"name": "r²SCAN", "program": "The DFT code and BoltzTraP2 26.3.1", "known_error": "In our tests on 28 metals, its plasma frequencies missed the measured ones by 13% in the median and were mostly too high, most of all in the magnets Fe and FeSn, at 1.7 and 2.6 times the measured."}, "notes": ["BoltzTraP2 interpolated the bands from 625 irreducible k-points. The sums over the Fermi surface are at 300 K, without spin–orbit coupling. The plasma frequency is Drude's, unscreened. All electrons are taken to have one mean free path λ, which isn't calculated. Correlations that make electrons heavier are left out.", "These are the figures of the magnetic order that is given, and can change much with that order."], "caution": "The crystal's structure or ground state is in some doubt; see the notes after the results.", "values": {"plasma_frequency_eV": 3.41, "rms_fermi_velocity_1e5_m_per_s": 3.73, "resistivity_times_mean_free_path_1e-16_ohm_m2": 16.9, "lowest_plasma_frequency_eV": 3.09, "highest_plasma_frequency_eV": 3.56, "resistivity_times_mean_free_path_along_best_axis_1e-16_ohm_m2": 15.2, "resistivity_times_mean_free_path_along_worst_axis_1e-16_ohm_m2": 21.7}, "structure": {"cell": {"a": 3.57, "c": 9.004}, "sites": [["La", "2g", 0, 0, 0.2634], ["Zr", "1c", 0.5, 0.5, 0], ["Ag", "1d", 0.5, 0.5, 0.5]], "relaxed_in": "r²SCAN", "starting_structure": "a calculated one from the Alexandria database"}, "ground_state": {"method": "r²SCAN", "program": "dft", "energy_above_hull_meV_per_atom": 133, "magnetic_order": "antiferromagnetic"}, "notes_on_the_results": {"notes": ["The plasma frequency is 3.56 eV in the ab plane and 3.09 along c, with a root mean square of 3.41. On their own k-mesh, these sums have 0.91 states per eV and atom at the Fermi level.", "The resistivity times λ is 15.2 × 10⁻¹⁶ Ω m² in the ab plane and 21.7 along c, with a harmonic mean of 16.9.", "The remaining notes are on the crystal's structure and ground state.", "DFT often gives a metal weak moments that the real one lacks, so this one's may not be real."]}, "run_times": {"this_property": ["r²SCAN single point with band energies, 7 runs (8 atoms, 1,024 k-points, spin-polarised): from 42 s (bands at 244 k-points) to 3.1 min (bands at 625 k-points) on 16 vCPUs, summing to 11 min.", "BoltzTraP2, band interpolation and Boltzmann transport, 4 runs (8 atoms): from 4 s (18 bands, 100 irreducible k-points) to 9 s (18 bands, 625 irreducible k-points) on 4 vCPUs (AMD EPYC), summing to 23 s.", "Together these used 3.0 vCPU-hours."]}}